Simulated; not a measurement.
{"defect": "Ga in place of Si", "place": "1.8 Å into the amorphous SiO₂ from interface 2, amorphous InGaZnO₄ over amorphous SiO₂", "stack": "amorphous SiO₂ on amorphous InGaZnO₄", "series": ["Ga on the Si site of amorphous SiO₂ in a stack of amorphous SiO₂ on amorphous InGaZnO₄, by its depth at interface 2, amorphous InGaZnO₄ over amorphous SiO₂"], "model": "The clean cell has 245 atoms and is 11.0 × 11.0 Å in the plane. It repeats 14 Å of amorphous InGaZnO₄ and 12 Å of amorphous SiO₂, with no vacuum. The periodic stack has 14 Å of amorphous InGaZnO₄ and 12 Å of amorphous SiO₂, with two abrupt interfaces and no hydrogen. Both glasses were melted and quenched together, with walls to keep their cations from mixing, on the learned potential NEP89, and then annealed on the learned potential PET-MAD, while a restraint kept the layers from polarising along the normal. This one was chosen from 8 that r²SCAN relaxed, by their energies, gaps, built-in fields and odd coordinations. r²SCAN aged it by keeping whichever of 644 local disturbances lowered it, and relaxed its atoms and its period at a fixed area. The disorder of so small a cell leaves a built-in field of about 0.6 V/nm in the amorphous SiO₂, in r²SCAN. It is one model of many possible local structures.", "method": "Plane-wave PAW DFT in our DFT code, with waves that fade out about a cutoff of 510 eV and end at 561, the one k-point (¼, ¼, ¼) and 0.01 eV of Gaussian smearing. The meta-GGA r²SCAN and the screened hybrid HSE06 each relaxed all the atoms, at a fixed lattice. The learned potential PET-MAD, which knows no charge, relaxed 48 starts near this site and proposed 14 forms. Rough neutral single points, and then the relaxed states' orbitals, suggested which charges could be stable with the Fermi level between about -1.0 and 4.2 eV on HSE06's scale below. No charge past ±4 was tried, nor past ±2 in a cell that differs from the clean one only by an O atom or an added H. r²SCAN relaxed the likeliest forms, and some that were built by rule, with the charge +1, 0 or −1. In each charge that it held, it also relaxed any new form among the lowest two that another learned potential found from those forms and 32 or more distortions. That search had two rounds, whose starts and forms are counted together, repeats included. The second had more and other distortions, and handed up to twice as many forms to r²SCAN. HSE06 relaxed the lowest of them and further starts, with the charge +1, 0 or −1. Each charge's lowest state was then solved again, in every functional, with a free spin and a search for lower electronic states. A charge counts only if it stays at the defect. Its periodic images are removed by this study's own solution of Komsa and Pasquarello's model, with a Gaussian charge and a fitted dipole between layers of calculated permittivity, lined up at the far atoms. As a check, HSE06 relaxed each state again in a cell of twice the area, without that search. A layer's band edges are calculated apart, in the same functional on a k-mesh, and lined up by the potential at its inner atoms. They are the bulk material's, and lack a thin layer's confinement, though a monolayer's are those of the lone sheet. A crystal's have r²SCAN's shift from spin–orbit coupling, which nothing else has, and a glass's lie in the tails of its bands. No energy has vibrations or temperature.", "known_errors": "Against 10 measured levels of dangling bonds at Si and SiC under SiO₂, HSE06 was 0.58 eV off on average (28% of the gap). That failed our check, as it did no better between like cases than predicting no change. On Si its +1/0 levels were on average 0.31 eV too low (28%), and its 0/−1 levels 0.13 eV too high (12%). On SiC those of a C adatom over a second-layer C, which may not be the measured centre, were 2.01 eV too high (62%). Against 46 measured levels of main-group defects in bulk crystals, placed in the middle of such stacks' channels, HSE06 gave a value for 43, and was 0.13 eV off on average (7% of the gap). That missed our marks, but beat predicting no change between like cases. Against 24 measured levels of transition metals placed likewise, HSE06 was 0.18 eV off on average (13% of the gap). That passed our check. Against 9 measured levels in insulators, which are less surely assigned, HSE06 gave a value for 7, and was 0.54 eV off on average (8% of the insulator's calculated gap), mostly too low. That missed our marks, but beat predicting no change between like cases. Against 36 measured valence offsets at insulators, HSE06 was 0.73 eV off on average (36% of their size), mostly too low. That missed our marks, but beat predicting no change between like cases. HSE06's isotropic hyperfine couplings were a median of 22% from 9 measured ones. That missed our marks, but beat predicting no change between like cases. This stack's HSE06 barrier for holes from amorphous InGaZnO₄ into amorphous SiO₂, as a mean over its interfaces, is 0.81 eV (51%) under one laboratory's measurement. A 4×4 k-mesh moved r²SCAN's formation energies of seven defects by up to 0.03 eV (about 1%) in a stack on Si that is 12 Å wide, and a Si vacancy's by 0.18 eV (about 5%) in one of 11 Å. The search for forms had one round unless the method says two, and it can miss a lower one, above all in a glass. After one round, a harder search put some charge over 0.1 eV lower in r²SCAN in 18 of 70 random defects, by 0.55 eV on average (19% of those formation energies) and up to 1.3. After two, a third round did so in 8 of 50 others, by 0.47 eV on average (23% of those formation energies) and up to 1.0. A state with fewer than two unpaired electrons had our DFT code's light search for lower electronic states, and its standard one lowered none of 180 such states. In 139 defects, VASP's r²SCAN levels on the same structures differed by 0.02 eV on average (0.8% of the first layer's HSE06 gap).", "notes": ["In HSE06's charge +1 the stack's own anions have bonded to each other (O90–O217), which takes two holes. A level that makes such a bond may be the stack's own, and the search reaches it beside only some defects.", "In HSE06's charge +1, 0 and −1 the atoms that have moved or rebonded reach nearly or right across the cell, so that form may need its own periodic images. ", "The defect may have further levels in its own layer's wider gap, since a charge whose orbital lies in the bands of amorphous InGaZnO₄ can't be kept on it here."], "conventions": "Edges, levels and orbitals count from each functional's own valence edge of amorphous InGaZnO₄, where that layer comes nearest to the defect. A formation energy has the Fermi level there, and exchanges atoms with α-Ga and Si. A solid element has its r²SCAN structure, a dense k-mesh, and no spin unless it's Cr, Mn, Fe, Co or Ni. A hybrid's energy for a metal is a doubtful zero, as the program often warned there of an unstable state, and its search lowered Co and Ni by 0.1 to 0.3 eV an atom. Atoms keep their numbers in the clean stack. The near atoms' places count from the defect's centre, with z across the layers. Each is at its periodic image nearest that, so a bond may cross the cell's edge. An IAO charge is an atom's charge in our DFT code's intrinsic atomic orbitals. A distortion includes any shift of whole layers against each other, which so small a cell can exaggerate.", "the_site_in_the_clean_stack_in_HSE06": {"atoms": [{"atom": "Si160", "bonds_angstrom": ["O 1.601", "O 1.628", "O 1.628", "O 1.634"], "bond_angles_degrees": [103.8, 104.5, 109.8, 111.0, 113.0, 114.8], "iao_charge": 1.82}]}, "band_edges_eV": {"HSE06": {"amorphous InGaZnO₄": {"valence": 0.0, "conduction": 2.62}, "amorphous SiO₂": {"valence": -1.04, "conduction": 6.43}}, "HISS": {"amorphous InGaZnO₄": {"valence": 0.0, "conduction": 3.55}, "amorphous SiO₂": {"valence": -1.2, "conduction": 7.35}}, "TASK": {"amorphous InGaZnO₄": {"valence": 0.0, "conduction": 2.47}, "amorphous SiO₂": {"valence": -1.26, "conduction": 7.24}}, "r²SCAN": {"amorphous InGaZnO₄": {"valence": 0.0, "conduction": 1.51}, "amorphous SiO₂": {"valence": -1.05, "conduction": 5.32}}}, "lowest held charges as the Fermi level rises through the gap of amorphous InGaZnO₄": {"HSE06": ["+1", "−1"], "HISS": ["+1", "−1"], "TASK": ["−1"], "r²SCAN": ["−1"]}, "charge_transition_levels": [{"charges": "+1/0", "eV": {"HSE06": 0.93, "HISS": 1.45, "TASK": -0.38}, "against amorphous InGaZnO₄": {"in the gap": ["HSE06", "HISS"], "under the valence edge": ["TASK"]}, "in_HSE06": {"both_charges_can_be_the_lowest": false, "mass_weighted_distortion_angstrom_root_u": 9.8, "note": "The two charges differ in their bonds, so the distortion and any relaxation energy include that rebonding, which may have a barrier.", "from the edges of amorphous InGaZnO₄, eV": {"over_valence": 0.93, "under_conduction": 1.69}, "from the edges of amorphous SiO₂, eV": {"over_valence": 1.98, "under_conduction": 5.5}}}, {"charges": "+1/−1", "eV": {"HSE06": 0.88, "HISS": 1.36, "TASK": -0.34}, "against amorphous InGaZnO₄": {"in the gap": ["HSE06", "HISS"], "under the valence edge": ["TASK"]}, "in_HSE06": {"both_charges_can_be_the_lowest": true, "mass_weighted_distortion_angstrom_root_u": 14.7, "note": "The two charges differ in their bonds, so the distortion and any relaxation energy include that rebonding, which may have a barrier.", "from the edges of amorphous InGaZnO₄, eV": {"over_valence": 0.88, "under_conduction": 1.75}, "from the edges of amorphous SiO₂, eV": {"over_valence": 1.92, "under_conduction": 5.55}}}, {"charges": "0/−1", "eV": {"HSE06": 0.82, "HISS": 1.28, "TASK": -0.3}, "against amorphous InGaZnO₄": {"in the gap": ["HSE06", "HISS"], "under the valence edge": ["TASK"]}, "in_HSE06": {"both_charges_can_be_the_lowest": false, "mass_weighted_distortion_angstrom_root_u": 9.2, "note": "The two charges differ in their bonds, so the distortion and any relaxation energy include that rebonding, which may have a barrier.", "from the edges of amorphous InGaZnO₄, eV": {"over_valence": 0.82, "under_conduction": 1.8}, "from the edges of amorphous SiO₂, eV": {"over_valence": 1.86, "under_conduction": 5.61}, "at the fixed atoms of charge 0": {"vertical_level_eV": 2.86, "relaxation_energy_eV": 2.04}}}], "U = E(q+1) + E(q−1) − 2E(q), in eV, by q": {"0": {"HSE06": -0.11, "HISS": -0.17, "TASK": 0.08}}, "charge_states": [{"charge": "+1", "formation_energy_eV": {"HSE06": 4.15, "HISS": 3.89}, "in_HSE06": {"net_spin_moment_mu_B": 0, "atoms": [{"atom": "Ga246", "bonds_angstrom": {"O126": 1.737, "O124": 1.832, "O71": 1.864, "O217": 2.052}, "bond_angles_degrees": [101.6, 102.3, 102.7, 104.5, 112.5, 129.3], "iao_charge": 1.24}, {"atom": "Ga7", "bonds_angstrom": {"O214": 1.831, "O208": 1.866, "O69": 1.888, "O189": 1.922}, "bond_angles_degrees": [99.6, 100.0, 103.2, 107.6, 111.5, 130.7], "iao_charge": 1.1, "iao_charge_in_the_clean_stack": 1.09}, {"atom": "O68", "bonds_angstrom": {"Zn60": 2.003, "In38": 2.014, "In40": 2.042}, "bond_angles_degrees": [95.0, 101.3, 121.6], "iao_charge": -0.94, "iao_charge_in_the_clean_stack": -0.93}, {"atom": "Ga17", "bonds_angstrom": {"O108": 1.817, "O140": 1.825, "O189": 1.844, "O114": 1.882}, "bond_angles_degrees": [92.8, 98.7, 109.8, 113.3, 114.5, 123.0], "iao_charge": 1.06, "iao_charge_in_the_clean_stack": 1.08}, {"atom": "O181", "bonds_angstrom": {"Ga2": 1.932, "Zn55": 1.958, "Zn57": 1.958, "Zn59": 2.119}, "bond_angles_degrees": [93.4, 94.6, 109.1, 111.9, 114.4, 127.2], "iao_charge": -1.17, "iao_charge_in_the_clean_stack": -1.08}, {"atom": "In21", "bonds_angstrom": {"O75": 2.01, "O199": 2.046, "O228": 2.118, "O138": 2.208, "O92": 2.341}, "iao_charge": 1.3, "iao_charge_in_the_clean_stack": 1.28}, {"atom": "O71", "bonds_angstrom": {"Si154": 1.671, "Ga246": 1.864, "Zn42": 2.085}, "bond_angles_degrees": [114.5, 119.0, 121.9], "iao_charge": -0.96, "iao_charge_in_the_clean_stack": -1.02}, {"atom": "In34", "bonds_angstrom": {"O210": 2.012, "O120": 2.105, "O92": 2.255, "O199": 2.265, "O185": 2.343, "O103": 2.47}, "iao_charge": 1.31, "iao_charge_in_the_clean_stack": 1.3}], "new_bonds_angstrom": {"In21–O92": 2.34, "In34–O120": 2.1, "In39–O124": 2.31, "Zn51–O180": 2.09, "Zn51–O213": 2.18, "Zn55–O189": 2.2, "Zn59–O181": 2.12, "O71–Ga246": 1.86, "O90–O217": 1.44, "O124–Ga246": 1.83, "O126–Ga246": 1.74, "O217–Ga246": 2.05}, "broken_bonds_angstrom": {"Ga7–O68": 2.7, "Ga17–O181": 3.06, "In21–O71": 3.62, "In34–O180": 3.65, "In39–O90": 3.2, "Zn51–O201": 2.55, "Zn59–O90": 3.62, "Zn59–O222": 3.16, "Zn60–O62": 2.68}, "largest_move_of_a_host_atom_angstrom": {"within 5 Å": 1.64, "beyond": 0.91}, "included_correction_for_periodic_images_eV": 0.03, "near_atoms_angstrom": {"Ga246": [0.01, 0.01, 0.02], "O126": [0.14, -0.02, -1.71], "O124": [0.8, 1.13, 1.23], "O71": [-1.76, -0.15, 0.61], "O217": [0.78, -1.82, 0.56], "Si154": [-2.7, -1.4, 0.03], "O90": [1.75, -1.91, 1.62], "O99": [-1.67, -2.67, 0.07], "Si170": [0.36, 2.63, 1.85], "Si152": [-0.39, -3.08, 0.96], "Si173": [-0.26, 0.03, -3.27], "Zn42": [-2.14, 0.76, 2.44], "O120": [3.05, 1.95, -0.67], "O198": [-1.12, 2.49, 2.48], "O93": [-3.15, -1.33, -1.5], "In39": [2.7, 1.02, 2.52], "O222": [-0.7, -2.86, 2.48], "O228": [3.93, -0.56, 1.64], "O138": [-4.06, -1.35, 0.93], "Zn59": [0.16, -0.73, 4.66], "O75": [-4.01, 1.05, 2.57], "O92": [4.41, 2.12, 2.16], "In34": [4.11, 3.44, 0.36], "In21": [-5.29, 0.47, 1.13], "O199": [-5.19, 2.05, -0.17], "Zn57": [1.07, 2.0, 5.48], "O103": [2.61, 5.2, 1.23], "Zn55": [-1.93, 1.0, 5.87], "O181": [-0.05, 0.62, 6.28], "O210": [4.36, 4.92, -0.98], "O185": [5.29, 4.84, 1.82], "Zn60": [4.21, 2.38, 6.3], "Ga2": [0.67, -0.02, 7.95], "In38": [-3.82, 3.22, 6.57], "O189": [-2.3, 2.0, 7.79], "O140": [0.2, 4.03, 7.61], "In40": [-5.19, 0.01, 7.15], "Ga17": [-0.71, 2.68, 8.43], "O108": [0.45, 1.43, 9.03], "O68": [-5.18, 2.03, 7.45], "O69": [-4.02, -0.12, 9.0], "Ga7": [-3.33, 1.6, 9.36], "O114": [-0.92, 3.67, 10.02], "O208": [-1.96, 1.15, 10.54], "O214": [-4.18, 3.14, 9.87]}}}, {"charge": "0", "formation_energy_eV": {"HSE06": 5.08, "HISS": 5.33}, "in_HSE06": {"net_spin_moment_mu_B": 1, "atoms": [{"atom": "Ga246", "bonds_angstrom": {"O126": 1.75, "O217": 1.837, "O124": 1.867, "O71": 1.902}, "bond_angles_degrees": [102.8, 103.6, 105.1, 110.4, 112.4, 120.8], "iao_charge": 1.21}, {"atom": "O90", "bonds_angstrom": {"Si155": 1.638}, "iao_charge": -0.6, "iao_charge_in_the_clean_stack": -0.99}, {"atom": "Ga7", "bonds_angstrom": {"O214": 1.833, "O208": 1.854, "O189": 1.88, "O69": 1.904}, "bond_angles_degrees": [100.1, 102.1, 103.0, 107.2, 112.8, 128.5], "iao_charge": 1.09, "iao_charge_in_the_clean_stack": 1.09}, {"atom": "O68", "bonds_angstrom": {"Zn60": 1.98, "In38": 2.023, "In40": 2.034}, "bond_angles_degrees": [95.9, 103.0, 119.5], "iao_charge": -0.95, "iao_charge_in_the_clean_stack": -0.93}, {"atom": "In21", "bonds_angstrom": {"O75": 2.015, "O199": 2.055, "O228": 2.106, "O138": 2.165, "O92": 2.356}, "iao_charge": 1.3, "iao_charge_in_the_clean_stack": 1.28}, {"atom": "O71", "bonds_angstrom": {"Si154": 1.666, "Ga246": 1.902, "Zn42": 2.056}, "bond_angles_degrees": [114.3, 116.9, 121.6], "iao_charge": -0.97, "iao_charge_in_the_clean_stack": -1.02}, {"atom": "In34", "bonds_angstrom": {"O210": 2.007, "O120": 2.101, "O92": 2.226, "O199": 2.253, "O185": 2.371}, "iao_charge": 1.3, "iao_charge_in_the_clean_stack": 1.3}, {"atom": "O180", "bonds_angstrom": {"Si170": 1.643, "Zn51": 2.062, "In39": 2.136}, "bond_angles_degrees": [100.0, 124.9, 135.1], "iao_charge": -1.0, "iao_charge_in_the_clean_stack": -0.89}], "new_bonds_angstrom": {"In21–O92": 2.36, "In34–O120": 2.1, "In39–O124": 2.27, "Zn51–O180": 2.06, "Zn51–O213": 2.21, "O71–Ga246": 1.9, "O124–Ga246": 1.87, "O126–Ga246": 1.75, "O217–Ga246": 1.84}, "broken_bonds_angstrom": {"Ga7–O68": 2.78, "In21–O71": 3.57, "In34–O180": 3.59, "In39–O90": 3.42, "Zn51–O201": 2.47, "Zn59–O90": 2.86, "Zn60–O62": 2.77}, "largest_move_of_a_host_atom_angstrom": {"within 5 Å": 1.68, "beyond": 0.88}, "hirshfeld_spins": {"O90": 0.69, "O217": 0.2}, "hyperfine_couplings_MHz": [{"atom": "O90", "isotope": "O-17", "isotropic": -61.5, "principal_values": [-296.1, 54.6, 57.1]}, {"atom": "O217", "isotope": "O-17", "isotropic": -88.6, "principal_values": [-162.1, -52.1, -51.5]}, {"atom": "Si155", "isotope": "Si-29", "isotropic": 34.4, "principal_values": [32.0, 35.2, 36.0]}, {"atom": "O87", "isotope": "O-17", "isotropic": -4.5, "principal_values": [-17.5, 1.8, 2.1]}], "localised_orbitals": [{"eV": 2.12, "spin": "down", "filling": 0.0, "share_on_the_near_atoms": 0.88, "largest_shares": {"O90": 0.65, "O217": 0.19}}], "included_correction_for_periodic_images_eV": -0.01, "near_atoms_angstrom": {"Ga246": [0.0, 0.0, 0.0], "O126": [0.05, 0.28, -1.73], "O217": [0.66, -1.65, 0.46], "O124": [0.8, 1.19, 1.19], "O71": [-1.8, -0.09, 0.6], "Si154": [-2.7, -1.39, 0.09], "Si152": [-0.28, -2.86, 1.01], "O99": [-1.76, -2.69, 0.33], "Si170": [0.39, 2.69, 1.8], "Si173": [-0.28, 0.11, -3.27], "Zn42": [-2.13, 0.8, 2.43], "O198": [-1.1, 2.53, 2.43], "O120": [3.04, 1.98, -0.67], "O93": [-3.13, -1.38, -1.45], "O222": [-0.51, -2.63, 2.61], "O90": [2.07, -2.33, 2.07], "In39": [2.67, 1.01, 2.48], "Si155": [3.51, -2.1, 1.33], "O228": [3.95, -0.55, 1.68], "O180": [1.62, 2.82, 2.88], "O138": [-4.1, -1.33, 0.95], "O75": [-4.01, 1.05, 2.59], "O92": [4.4, 2.14, 2.16], "In34": [4.12, 3.45, 0.38], "In21": [-5.29, 0.46, 1.15], "O199": [-5.19, 2.06, -0.15], "Zn51": [1.87, 4.39, 4.2], "O210": [4.36, 4.91, -0.97], "O185": [5.34, 4.85, 1.85], "Zn60": [4.2, 2.35, 6.23], "In38": [-3.79, 3.16, 6.56], "O189": [-2.36, 2.02, 7.83], "In40": [-5.19, 0.0, 7.09], "O68": [-5.23, 2.01, 7.39], "O69": [-4.06, -0.12, 8.99], "Ga7": [-3.34, 1.6, 9.39], "O208": [-2.0, 1.12, 10.57], "O214": [-4.23, 3.12, 9.9]}}}, {"charge": "−1", "formation_energy_eV": {"HSE06": 5.9, "HISS": 6.61, "r²SCAN": 5.13}, "in_HSE06": {"net_spin_moment_mu_B": 0, "atoms": [{"atom": "Ga246", "bonds_angstrom": {"O126": 1.765, "O217": 1.794, "O124": 1.874, "O71": 1.919}, "bond_angles_degrees": [100.6, 101.5, 109.8, 111.9, 114.7, 116.7], "iao_charge": 1.2}, {"atom": "Ga7", "bonds_angstrom": {"O214": 1.838, "O189": 1.858, "O208": 1.863, "O69": 1.912}, "bond_angles_degrees": [99.3, 102.0, 103.4, 108.0, 111.0, 129.7], "iao_charge": 1.09, "iao_charge_in_the_clean_stack": 1.09}, {"atom": "O68", "bonds_angstrom": {"Zn60": 1.991, "In38": 2.032, "In40": 2.042}, "bond_angles_degrees": [95.6, 102.3, 115.9], "iao_charge": -0.95, "iao_charge_in_the_clean_stack": -0.93}, {"atom": "In21", "bonds_angstrom": {"O75": 2.009, "O228": 2.016, "O199": 2.04, "O138": 2.141, "O92": 2.496}, "iao_charge": 1.3, "iao_charge_in_the_clean_stack": 1.28}, {"atom": "O71", "bonds_angstrom": {"Si154": 1.66, "Ga246": 1.919, "Zn42": 2.058}, "bond_angles_degrees": [112.8, 116.6, 124.4], "iao_charge": -0.98, "iao_charge_in_the_clean_stack": -1.02}, {"atom": "In34", "bonds_angstrom": {"O210": 2.013, "O120": 2.102, "O92": 2.169, "O199": 2.246, "O185": 2.413, "O103": 2.435}, "iao_charge": 1.3, "iao_charge_in_the_clean_stack": 1.3}, {"atom": "O180", "bonds_angstrom": {"Si170": 1.638, "Zn51": 2.084, "In39": 2.177}, "bond_angles_degrees": [100.7, 123.1, 135.7], "iao_charge": -1.0, "iao_charge_in_the_clean_stack": -0.89}, {"atom": "Zn60", "bonds_angstrom": {"O106": 1.908, "O68": 1.991, "O88": 1.998, "O98": 2.099}, "bond_angles_degrees": [84.1, 87.4, 103.1, 105.0, 117.5, 150.3], "iao_charge": 1.49, "iao_charge_in_the_clean_stack": 1.5}], "new_bonds_angstrom": {"In21–O92": 2.5, "In34–O120": 2.1, "In39–O124": 2.36, "Zn51–O180": 2.08, "Zn51–O213": 2.21, "O71–Ga246": 1.92, "O124–Ga246": 1.87, "O126–Ga246": 1.76, "O217–Ga246": 1.79}, "broken_bonds_angstrom": {"Ga7–O68": 2.72, "In21–O71": 3.43, "In34–O180": 3.38, "Zn60–O62": 2.78}, "largest_move_of_a_host_atom_angstrom": {"within 5 Å": 1.67, "beyond": 0.82}, "included_correction_for_periodic_images_eV": 0.06, "near_atoms_angstrom": {"Ga246": [-0.03, -0.12, -0.07], "O124": [0.75, 1.07, 1.14], "O126": [-0.04, 0.43, -1.74], "O217": [0.46, -1.84, 0.07], "O71": [-1.83, -0.21, 0.59], "Si152": [-0.35, -2.98, 0.83], "Si154": [-2.74, -1.5, 0.09], "Si170": [0.41, 2.58, 1.73], "Zn42": [-2.06, 0.73, 2.41], "Si173": [-0.33, 0.13, -3.28], "O90": [2.07, -1.4, 2.26], "O99": [-1.92, -2.87, 0.35], "O198": [-1.08, 2.49, 2.39], "O120": [3.01, 1.98, -0.69], "O222": [-0.38, -2.76, 2.46], "In39": [2.68, 0.83, 2.48], "O93": [-3.16, -1.44, -1.47], "O180": [1.65, 2.73, 2.79], "O138": [-4.13, -1.38, 0.93], "O228": [4.27, -0.5, 1.81], "O75": [-3.93, 1.12, 2.56], "In21": [-5.14, 0.5, 1.09], "In34": [4.01, 3.42, 0.46], "O92": [4.36, 2.16, 2.19], "O199": [-5.23, 2.15, -0.12], "O103": [2.6, 5.24, 1.26], "Zn51": [1.82, 4.31, 4.13], "O210": [4.36, 4.84, -0.92], "O88": [4.53, 0.51, 5.49], "O106": [2.57, 3.18, 5.94], "O185": [5.31, 4.87, 1.89], "Zn60": [4.26, 2.35, 6.24], "In38": [-3.72, 3.13, 6.51], "O98": [-5.41, 3.57, 5.16], "O189": [-2.35, 2.05, 7.87], "In40": [-5.08, 0.0, 7.04], "O68": [-5.16, 2.01, 7.4], "O69": [-4.02, -0.12, 8.99], "Ga7": [-3.33, 1.62, 9.38], "O208": [-1.99, 1.15, 10.59], "O214": [-4.22, 3.13, 9.94]}}, "higher_forms_without_the_electronic_search": {"HSE06": [{"eV_higher": 0.23, "net_spin_moment_mu_B": 0, "new_bonds_angstrom": {"O120–Ga246": 1.83, "O124–Ga246": 1.84, "O126–Ga246": 1.79, "O217–Ga246": 1.81}}], "r²SCAN": [{"eV_higher": 0.14, "net_spin_moment_mu_B": 0, "new_bonds_angstrom": {"O120–Ga246": 1.84, "O124–Ga246": 1.84, "O126–Ga246": 1.79, "O217–Ga246": 1.81}}, {"eV_higher": 0.47, "net_spin_moment_mu_B": 0, "new_bonds_angstrom": {"Ga6–O213": 2.06, "In23–O185": 2.33, "In34–O120": 2.08, "Zn42–O204": 2.11, "O71–Ga246": 1.91, "O124–Ga246": 1.78, "O126–Ga246": 1.77, "O217–Ga246": 1.82}, "broken_bonds_angstrom": {"In34–O103": 3.18, "In34–O185": 3.36, "Zn42–O71": 3.18}}]}}], "to_add_to_HSE06's_formation_energies_eV": {"with Si from amorphous SiO₂ that is in equilibrium with the element O": -8.58}, "charges_tried_and_not_held": {"r²SCAN": {"+1": "a hole lay in the stack's own filled states, wholly or in part", "0": "a hole lay in the stack's own filled states, wholly or in part"}}, "agreement_of_the_functionals": {"formation_energies_of_one_sign": "3 of 3"}, "run_times": ["r²SCAN relaxation in our DFT code, 15 runs (245 atoms): 102 to 2,516 s each on 16 vCPUs (AMD EPYC, AMD EPYC 9755, Intel Xeon).", "search of the defect's forms with the learned potential PET-MAD, 2 runs (245 atoms): 370 to 437 s each on 16 vCPUs (AMD EPYC).", "r²SCAN single point with a search for lower states in our DFT code, 2 runs (245 atoms): 126 to 279 s each on 16 vCPUs (AMD EPYC, Intel Xeon).", "r²SCAN rough single points on the proposed forms in our DFT code, 2 runs (245 atoms): 124 to 183 s each on 16 vCPUs (Intel Xeon).", "relaxations with a learned potential, and not DFT, 2 runs (245 atoms): 5 to 7 s each on one shared H100.", "HSE06 relaxation in our DFT code (245 atoms): 22 s on one H200.", "HSE06 single point with a search for lower states in our DFT code (245 atoms): 39 s on one H200.", "HSE06 relaxation in our DFT code, 3 runs (245 atoms): 442 to 1,510 s each on 16 vCPUs (AMD EPYC, Intel Xeon, Intel Xeon 6975P-C).", "HSE06 relaxation in our DFT code, 2 runs (245 atoms): 376 to 4,886 s each on 32 vCPUs (AMD EPYC, Intel Xeon).", "HSE06 single point with a search for lower states in our DFT code, 4 runs (245 atoms): 655 to 1,675 s each on 32 vCPUs (AMD EPYC, Intel Xeon).", "HISS single point with a search for lower states in our DFT code, 3 runs (245 atoms): 975 to 1,133 s each on 32 vCPUs (AMD EPYC, Intel Xeon).", "HISS single point with a search for lower states in our DFT code (245 atoms): 61 s on one H200.", "TASK single point with a search for lower states in our DFT code, 4 runs (245 atoms): 119 to 356 s each on 16 vCPUs (AMD EPYC, Intel Xeon 6975P-C, Intel Xeon Platinum 8375C).", "HSE06 relaxation in our DFT code, 4 runs (490 atoms): 27 to 124 s each on one H100."]}